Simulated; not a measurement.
{"formula": "KCuF3", "space_group": "I4/mcm", "property": "the optical frequencies, with the atoms that move in each", "method": {"name": "lattice dynamics at Γ, starting from the crystal as relaxed in PBE+D3", "program": "our DFT code", "run_in": "PBE+D3", "as_run": ["Our DFT code calculated the vibrations at Γ by perturbation theory in PBE+D3, for the relaxed crystal, in its magnetic order."], "in_general": "The harmonic frequencies at the zone centre of the primitive cell are calculated in the ground state's own method and magnetic order, for a metal or an insulator. They leave out the longitudinal shift, anharmonicity and the rest of the zone, so they can't show that a crystal is stable. Against 15 or more crystals' measurements, r²SCAN's and HSE06's highest frequency was typically 2 or 3% off, more if soft. Our DFT code gives the force constants, or VASP the forces on displaced atoms, from which our own scripts take them. The scripts impose the crystal's symmetry and the acoustic sum rule, and find the modes."}, "notes": ["Our DFT code calculated the vibrations at Γ by perturbation theory in PBE+D3, for the relaxed crystal, in its magnetic order."], "structure": {"cell": {"a": 5.871, "c": 7.903}, "sites": [["K", "4a", 0, 0, 0.25], ["Cu", "4d", 0, 0.5, 0], ["F", "4b", 0, 0.5, 0.25], ["F", "8h", 0.231, 0.731, 0]], "relaxed_in": "PBE+D3", "starting_structure": "a measured one from the Crystallography Open Database"}, "values": {"lowest_optical_vibration_at_Γ_in_cm⁻¹": 52, "highest_vibration_at_Γ_without_the_longitudinal_shift_in_cm⁻¹": 459}, "notes_on_the_results": {"notes": ["Optical vibrations at Γ in cm⁻¹, each with the element that has the largest share of its kinetic energy: 52 (×2, 99% F), 70 (100% F), 121 (×2, 74% K), 122 (75% K), 123 (×2, 99% K), 132 (100% K), 160 (×2, 73% F), 174 (93% F), 188 (×2, 59% Cu), 212 (100% F), 229 (×2, 66% F), 229 (71% F), 238 (×2, 100% F), 269 (100% F), 274 (93% Cu), 274 (100% F), 442 (100% F), 457 (×2, 71% F), 459 (84% F). In a polar crystal these are the transverse frequencies.", "Each element's frequency in cm⁻¹, if one of its atoms moved in every primitive cell, all in step, with the other atoms held, as a root mean square over sites and directions: K 116, Cu 238 and F 258. The root mean square of all the frequencies at Γ, with the three acoustic ones as zero, is 232 cm⁻¹."]}, "run_times": {"this_calculation": ["Our DFT code, PBE+D3 DFPT Γ-point phonons with their ground state (20 atoms, 150 k-points, spin-polarised): 7.9 min on 16 vCPUs (Intel Xeon).", "Our DFT code, PBE+D3 DFPT Γ-point phonons with their ground state (20 atoms, 588 k-points, spin-polarised): 46 min on 32 vCPUs (Intel Xeon).", "Together these used 27 vCPU-hours."]}}